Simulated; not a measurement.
{"formula": "BiSb3Te3S3", "space_group": "Cm", "property": "infrared spectrum", "method": {"name": "r²SCAN+rVV10, from the harmonic vibrations at Γ and the Born charges, with the response to a field in r²SCAN", "program": "dft", "known_error": "In our tests of r²SCAN on 200 measured infrared and Raman lines of 41 crystals, half of the frequencies were within 1.6% and nine in ten within 7%, soft ones worst, but no intensity was compared with a measurement."}, "notes": ["By symmetry, the optical modes are 18A′ + 9A″, seen in both Raman and infrared spectra.", "Only a few kinds of bond are examined in naming a mode's motion, so it may also stretch others.", "The lines are at their harmonic, transverse frequencies, and a negative one is imaginary. Stability away from Γ wasn't calculated. Intensities are areas, averaged over directions and for a mole of the formula as it's written. A relative one has the largest as 100. Brackets give the direction of the field that is absorbed. Only the main shares of the kinetic energy are given.", "r²SCAN can greatly overstate the polar distortion of a salt of Pb or Bi, and the frequencies and the static permittivity may then be well off.", "The remaining notes are on the crystal's structure and ground state.", "The ground state's two gaps alone don't show whether spin–orbit coupling has inverted the bands.", "Without spin–orbit coupling, the gap in r²SCAN+rVV10 of a compound of Pb, Bi or Po can be far wider than the real one, as it is in PbTe and Bi₂Te₃.", "With spin–orbit coupling a gap in r²SCAN+rVV10 is usually too narrow, unless the bands are inverted, so it needn't be nearer the real one than the gap without."], "caution": "Some of these results are doubtful; see the notes after them.", "structure": {"cell": {"a": 20.288, "b": 4.116, "c": 7.189, "beta": 97.54}, "sites": [["Bi", "2a", 0, 0, 0], ["Sb", "2a", 0.1739, 0, 0.3884], ["Sb", "2a", 0.4909, 0, 0.5049], ["Sb", "2a", 0.6637, 0, 0.9106], ["Te", "2a", 0.4063, 0, 0.7968], ["Te", "2a", 0.757, 0, 0.5866], ["Te", "2a", 0.9064, 0, 0.3058], ["S", "2a", 0.0842, 0, 0.715], ["S", "2a", 0.2341, 0, 0.0977], ["S", "2a", 0.5848, 0, 0.1845]], "relaxed_in": "r²SCAN+rVV10", "starting_structure": "a calculated one, made by putting other elements into a structure from the Materials Project or the Crystallography Open Database and relaxing it with the learned potential PET-OMat"}, "values": {"infrared_active_lines": 27, "strongest_line_cm-1": null, "as_calculated_for_the_unstable_structure": {"strongest_line_cm-1": null, "its_intensity_km_per_mol": null, "total_intensity_km_per_mol": 8967, "highest_polar_longitudinal_frequency_cm-1": 266, "lines": [{"frequency_cm-1": -48, "symmetry": "A″ (∥ b)", "relative_intensity": 100, "raman_active": true, "kinetic_energy": "Sb 70%, S 24%", "motion": "stretches Sb–S"}, {"frequency_cm-1": 40, "symmetry": "A′ (⊥ b)", "relative_intensity": 0, "raman_active": true, "kinetic_energy": "Sb 54%, Te 28%"}, {"frequency_cm-1": 42, "symmetry": "A″ (∥ b)", "relative_intensity": 3, "raman_active": true, "kinetic_energy": "Sb 56%, Te 38%"}, {"frequency_cm-1": 43, "symmetry": "A′ (⊥ b)", "relative_intensity": 0, "raman_active": true, "kinetic_energy": "Sb 50%, Te 32%, Bi 17%"}, {"frequency_cm-1": 54, "symmetry": "A″ (∥ b)", "relative_intensity": 0, "raman_active": true, "kinetic_energy": "Bi 49%, Te 31%, Sb 19%"}, {"frequency_cm-1": 55, "symmetry": "A′ (⊥ b)", "relative_intensity": 24, "raman_active": true, "kinetic_energy": "Sb 44%, Te 35%, Bi 17%"}, {"frequency_cm-1": 65, "symmetry": "A′ (⊥ b)", "relative_intensity": 16, "raman_active": true, "kinetic_energy": "Te 51%, Sb 40%"}, {"frequency_cm-1": 76, "symmetry": "A′ (⊥ b)", "relative_intensity": 19, "raman_active": true, "kinetic_energy": "Te 50%, Bi 22%, Sb 20%"}, {"frequency_cm-1": 81, "symmetry": "A″ (∥ b)", "relative_intensity": 43, "raman_active": true, "kinetic_energy": "S 46%, Sb 35%, Te 18%"}, {"frequency_cm-1": 83, "symmetry": "A′ (⊥ b)", "relative_intensity": 7, "raman_active": true, "kinetic_energy": "Sb 46%, Te 26%"}, {"frequency_cm-1": 98, "symmetry": "A′ (⊥ b)", "relative_intensity": 3, "raman_active": true, "kinetic_energy": "Te 44%, Sb 38%"}, {"frequency_cm-1": 98, "symmetry": "A″ (∥ b)", "relative_intensity": 46, "raman_active": true, "kinetic_energy": "Te 59%, Bi 24%"}, {"frequency_cm-1": 110, "symmetry": "A′ (⊥ b)", "relative_intensity": 19, "raman_active": true, "kinetic_energy": "Te 53%, Bi 21%, Sb 19%"}, {"frequency_cm-1": 118, "symmetry": "A″ (∥ b)", "relative_intensity": 13, "raman_active": true, "kinetic_energy": "Te 57%, Sb 35%"}, {"frequency_cm-1": 121, "symmetry": "A′ (⊥ b)", "relative_intensity": 0, "raman_active": true, "kinetic_energy": "Te 56%, Sb 22%"}, {"frequency_cm-1": 128, "symmetry": "A″ (∥ b)", "relative_intensity": 11, "raman_active": true, "kinetic_energy": "Te 47%, Sb 35%, S 18%"}, {"frequency_cm-1": 137, "symmetry": "A′ (⊥ b)", "relative_intensity": 65, "raman_active": true, "kinetic_energy": "S 42%, Sb 32%, Te 22%", "motion": "stretches Sb–S"}, {"frequency_cm-1": 160, "symmetry": "A′ (⊥ b)", "relative_intensity": 17, "raman_active": true, "kinetic_energy": "Te 41%, Sb 36%, S 15%"}, {"frequency_cm-1": 162, "symmetry": "A′ (⊥ b)", "relative_intensity": 9, "raman_active": true, "kinetic_energy": "S 46%, Te 24%, Sb 23%"}, {"frequency_cm-1": 174, "symmetry": "A′ (⊥ b)", "relative_intensity": 0, "raman_active": true, "kinetic_energy": "S 50%, Sb 24%, Te 24%"}, {"frequency_cm-1": 181, "symmetry": "A″ (∥ b)", "relative_intensity": 30, "raman_active": true, "kinetic_energy": "S 94%", "motion": "stretches Sb–S"}, {"frequency_cm-1": 183, "symmetry": "A′ (⊥ b)", "relative_intensity": 6, "raman_active": true, "kinetic_energy": "S 47%, Sb 25%, Te 24%"}, {"frequency_cm-1": 194, "symmetry": "A′ (⊥ b)", "relative_intensity": 34, "raman_active": true, "kinetic_energy": "S 58%, Sb 24%"}, {"frequency_cm-1": 195, "symmetry": "A″ (∥ b)", "relative_intensity": 9, "raman_active": true, "kinetic_energy": "S 97%", "motion": "stretches Sb–S"}, {"frequency_cm-1": 218, "symmetry": "A′ (⊥ b)", "relative_intensity": 28, "raman_active": true, "kinetic_energy": "S 84%", "motion": "stretches Sb–S"}, {"frequency_cm-1": 224, "symmetry": "A′ (⊥ b)", "relative_intensity": 22, "raman_active": true, "kinetic_energy": "S 94%", "motion": "stretches Sb–S"}, {"frequency_cm-1": 258, "symmetry": "A′ (⊥ b)", "relative_intensity": 10, "raman_active": true, "kinetic_energy": "S 83%, Sb 16%", "motion": "stretches Sb–S"}]}}, "ground_state": {"method": "r²SCAN+rVV10", "program": "dft", "energy_above_hull_meV_per_atom": 31, "magnetic_order": "none"}, "notes_on_the_results": {"notes": ["The mode at 48i cm⁻¹ would give the strongest line if its frequency were real. No line or strength counts as a value, since the structure is unstable.", "The Born charges, as means over directions and each element's atoms, are 5.27 for Bi, 4.97 for Sb, −2.34 for Te and −4.38 for S. A line's dipole needn't follow from the mean Born charges, since their principal values run from 3.31 to 6.59 for Bi, from 1.62 to 8.09 for Sb, from −3.73 to −0.35 for Te and from −5.91 to −1.06 for S.", "An imaginary frequency means that in r²SCAN+rVV10 the crystal would distort along that vibration. Moving the atoms along the vibration at 48i cm⁻¹ would lower the space group to P1.", "Spin–orbit coupling more than halves the gap in r²SCAN+rVV10, so these values, which leave it out, may be far off.", "The remaining notes are on the crystal's structure and ground state.", "The crystal's relaxation moved far from the starting structure."]}, "run_times": {"this_property": ["r²SCAN+rVV10 finite-difference Γ-point phonons with their ground state (10 atoms, 144 k-points): 3.7 min on 16 vCPUs (AMD EPYC).", "r²SCAN DFPT permittivity and Born charges with their ground state (10 atoms, 144 k-points, further k-points of its own for the field's response): 2.1 min on 16 vCPUs (AMD EPYC).", "Together these used 93 vCPU-minutes."]}}